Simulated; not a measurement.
{"formula": "Cs3InS3", "space_group": "C2/m", "property": "relaxed structure and formation energy", "method": {"name": "r²SCAN+rVV10", "program": "dft"}, "notes": ["A learned potential took the relaxation's first steps, and DFT finished it. No distortion of lower symmetry was looked for, except any that an order of spins or orbitals brings, so the crystal may be unstable against one.", "The hull is built from a list of measured and predicted phases of these elements, in the same method. Most of those were relaxed by a learned potential and then loosely by DFT, which in a few left the potential's cell as it was.", "A label such as Cs1 counts that element's sites, in the structure's order.", "The formation energy is relative to bcc Cs, fcc In and orthorhombic S₈.", "The gap in r²SCAN+rVV10 is typically 20 to 30% too narrow, by our tests."], "caution": "Some of these results are doubtful; see the notes after them.", "values": {"formation_energy_eV_per_atom": -1.318, "energy_above_hull_meV_per_atom": 0, "cohesive_energy_eV_per_atom": 3.35, "band_gap_eV": 2.86, "gap_is_direct": true, "least_direct_gap_eV": 2.86, "density_g_per_cm3": 3.94, "volume_Å3_per_atom": 36.72, "magnetic_order": "none", "dimensions_of_bonding": 3, "is_polar": false, "nearest_neighbours_Å": {"In–S": 2.43, "Cs–S": 3.36}, "neighbours": {"Cs1": "6 S (2 at 3.38, 2 at 3.64 and 2 at 3.65 Å)", "Cs2": "6 S (2 at 3.49, 2 at 3.60 and 2 at 3.96 Å) and 2 In at 3.94 Å", "Cs3": "5 S (1 at 3.36, 2 at 3.53 and 2 at 3.60 Å) [distorted CsS₅ square pyramid]", "In": "4 S (2 at 2.43, 1 at 2.53 and 1 at 2.55 Å) [InS₄ tetrahedron, angles 92 to 115°]", "S1": "2 In at 2.53 and 2.55 Å (88° apart) and 5 Cs (1 at 3.36, 2 at 3.65 and 2 at 3.96 Å)", "S2": "1 In at 2.43 Å and 6 Cs at 3.38 to 3.64 Å"}, "shortest_distances_of_other_pairs_Å": {"In–In": 3.54, "Cs–Cs": 3.64}, "lowest_mixture_of_other_formulas": [{"formula": "Cs4In2S5", "space_group": "P-1", "share_of_atoms": 0.786, "formation_energy_eV_per_atom": -1.279, "structure_is_from": "the Materials Project"}, {"formula": "Cs2S", "space_group": "Pnma", "share_of_atoms": 0.214, "formation_energy_eV_per_atom": -1.279, "structure_is_from": "the Materials Project"}], "energy_above_that_mixture_meV_per_atom": -39}, "structure": {"cell": {"a": 9.286, "b": 13.685, "c": 8.323, "beta": 103.55}, "sites": [["Cs", "4g", 0, 0.1741, 0], ["Cs", "4h", 0, 0.2572, 0.5], ["Cs", "4i", 0.3847, 0, 0.1492], ["In", "4i", 0.1688, 0, 0.6523], ["S", "4i", 0.1036, 0, 0.3396], ["S", "8j", 0.2063, 0.3538, 0.2201]], "relaxed_in": "r²SCAN+rVV10", "before_relaxation": {"source": "a calculated one, made by putting other elements into a structure from the Materials Project or the Crystallography Open Database and relaxing it with the learned potential PET-OMat", "space_group": "C2/m", "cell": {"a": 9.427, "b": 14.354, "c": 8.308, "beta": 102.69}, "sites": [["Cs", "4g", 0, 0.1806, 0], ["Cs", "4h", 0, 0.2484, 0.5], ["Cs", "4i", 0.3869, 0, 0.154], ["In", "4i", 0.1708, 0, 0.6489], ["S", "4i", 0.0982, 0, 0.3328], ["S", "8j", 0.2054, 0.3586, 0.226]]}}, "notes_on_the_results": {"notes": ["Through its 4 S, In shares an edge with 1 In. That count leaves out Cs.", "Learned potentials relaxed some other structures of this formula and put them higher, and DFT didn't calculate them, so one may still be lower.", "No moments survive from a start with parallel spins.", "The band gap is direct, at Γ."], "on_the_method": {"known_error": "On compounds with a large volume per atom in our tests, it missed measured formation enthalpies by 0.06 eV per atom and volumes by 1.7% on average. Its competing phases and elements may have used any of our builds. Put on one zero, their energies agreed within 0.13 meV per atom in nine of ten, but about one magnetic run in fifty ended in another state."}}, "run_times": {"relaxation_and_ground_state": ["The learned potential PET-MAD, first guess at the structure, which DFT may not use (14 atoms): 15 s on 4 vCPUs (AMD EPYC).", "r²SCAN+rVV10 single point (14 atoms, 3×3×3 k-mesh, spin-polarised): 5 s on 16 vCPUs (AMD EPYC).", "r²SCAN+rVV10 relaxation, 2 runs (14 atoms): 7 s (84 k-points, 2 steps) and 8 s (3×3×3 k-mesh, 7 steps) on 16 vCPUs (AMD EPYC).", "r²SCAN+rVV10 single point with band energies (14 atoms, 3×3×3 k-mesh, bands at 75 k-points): 7 s on 16 vCPUs (AMD EPYC).", "r²SCAN+rVV10 single point with band energies (14 atoms, 3×3×3 k-mesh, bands at 5 k-points): 11 s on 4 vCPUs (Intel Xeon).", "Together these used 8.9 vCPU-minutes."]}}